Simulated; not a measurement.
{"formula": "Ag2Au5Sb", "space_group": "Cmmm", "property": "optical response and colour of a metal", "method": {"name": "r²SCAN", "program": "dft", "known_error": "In our tests on 21 metals, its reflectance near 633 nm missed the measured one by 4 percentage points in the median, but by 19 to 28 in copper, TiN and AuAl₂, and in an earlier test by 38 in VN."}, "notes": ["The spectrum is that of independent particles, without local fields or spin–orbit coupling. The free electrons' damping isn't calculated, but taken as 0.1 eV. The transitions between bands are smeared by 0.1 eV, and their lifetimes, which would smooth peaks and dips, are left out.", "A reflectance is a flat surface's at normal incidence, and the colour is that of its mirror reflection in daylight. They and ε are means over polarisations. The film is free-standing and has that mean ε, and the sunlight is AM1.5G. The sphere is far smaller than the wavelength, and a value for a range is a mean over photon energy.", "r²SCAN puts the filled d bands of Ag and Au too high, so any transitions from them begin too low, in a true metal by some tenths of an eV.", "The lowest plasmon is taken as the first energy at which ε₁ rises through zero with an ε₂ under 2, or under 5 if that zero is sharp."], "structure": {"cell": {"a": 8.281, "b": 8.264, "c": 8.614}, "sites": [["Ag", "4g", 0.2514, 0, 0], ["Ag", "4k", 0, 0, 0.2359], ["Au", "4i", 0, 0.2488, 0], ["Au", "4j", 0, 0.2402, 0.5], ["Au", "4l", 0, 0.5, 0.2409], ["Au", "8m", 0.25, 0.25, 0.2373], ["Sb", "4h", 0.2544, 0, 0.5]], "relaxed_in": "r²SCAN", "starting_structure": "a calculated one from the Alexandria database"}, "values": {"unscreened_plasma_energy_of_free_electrons_eV": 5.51, "least_unscreened_plasma_energy_over_polarisations_eV": 5.36, "polarisation_of_plasmon_and_onset": "none, as they are those of the mean ε", "lowest_plasmon_eV": null, "interband_onset_eV": null, "reflectance_percent": {"450 nm": 59, "550 nm": 69, "633 nm": 74, "650 nm": 75}, "permittivity_at_633_nm": {"ε1": -16, "ε2": 14}, "interband_ε2": {"0.5 eV": 118, "0.75 eV": 83, "1 eV": 50, "1.25 eV": 32, "1.5 eV": 22, "2 eV": 13, "3 eV": 9.0, "5 eV": 5.1}, "plasmonic_quality_−ε1/ε2_at_633_nm": 1.2, "colour_CIELAB": {"L*": 86, "a*": 1, "b*": 9, "C*": 9}, "sunlight_absorbed_by_an_opaque_piece_percent": 26, "daylight_through_a_10_nm_film_percent": 31, "width_of_hyperbolic_range_eV": 0.0, "absorption_of_a_small_sphere_in_water_um2_per_um3": {"400 to 700 nm": 21, "700 to 1350 nm": 2.8}, "mean_interband_ε2_from_800_to_2500_nm": 57}, "ground_state": {"method": "r²SCAN", "program": "dft", "energy_above_hull_meV_per_atom": 79, "magnetic_order": "none"}, "notes_on_the_results": {"notes": ["The free electrons' plasma energy is 5.51 eV (5.6 along a, 5.6 along b and 5.4 along c). The mean ε₁ first rises through zero at 8.65 eV, but with an ε₂ of 2.9 that is too damped to count as a plasmon. With such a loss a zero counts only if its width is under a fifth of its energy, and this one's width is more than that energy. The mean ε has no plasmon up to 22 eV.", "The mean ε₂ of the transitions between bands is already over 1 at 0.3 eV, the lowest energy that is looked at, so no onset is given.", "At 633 nm, by axis, ε is −18 + 14i along a, −20 + 15i along b and −9.8 + 13i along c. Depending on the polarisation, it reflects 77% along a, 78% along b and 66% along c, a contrast of 13 points by the unrounded values.", "The absorption of a small sphere of it in water has no strong, clear peak between 0.5 and 5 eV, but rises to 85 μm² per μm³ by 5 eV. The sphere's plasmon needs ε₁ near −3.5 and a small ε₂."]}, "run_times": {"this_property": ["r²SCAN single point with independent-particle optics (16 atoms, 216 k-points, 237 bands, k·p interpolation between the k-points): 2.4 min on 16 vCPUs (Intel Xeon)."]}}